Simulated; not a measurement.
{"formula": "Ce2UPu3P6", "space_group": "C2/m", "property": "magnetic ground state among collinear orders", "method": {"name": "r²SCAN", "program": "dft", "known_error": "On compounds of Ce, Yb and the actinides in our tests, it told rightly whether a magnet has a net moment or is an antiferromagnet in 29 of 41, and gave moments to 30 of 43 that have no magnetic order."}, "notes": ["The moments are spins alone, and a site's is that within a sphere whose radius is about 0.4 of its atom's shortest bond.", "A label such as Pu1 counts that element's sites, in the structure's order.", "The values with spin–orbit coupling rest on a further run, with no atom moved and the spins started along c. All the others leave it out. A small change in Ce's spin doesn't show that the coupling matters little.", "The polarisation is averaged over about 0.1 eV.", "r²SCAN leaves the 4f electron of trivalent Ce at the Fermi level, which can make an insulator a metal. A partly filled 4f shell has several states in r²SCAN, and a calculation can end in one that is up to 0.1 eV per atom above the lowest.", "A partly filled 5f shell has several states in r²SCAN, and a calculation can end in one that is up to 0.1 eV per atom above the lowest, with another gap and another ranking of the magnetic orders. In our tests, r²SCAN's volumes for metals with moments on uranium, plutonium or americium ran from 6% too small to 15% too large.", "The moments on uranium and plutonium are the spins alone, without the orbital moment, which opposes the spin and is usually as large or larger. The real moments on uranium and plutonium, and their order, may be quite different, and in many such metals they vanish. With five 5f electrons plutonium's real moment is about 1 μB at most, and with six it is zero, so a larger spin here doesn't mean a larger real moment.", "r²SCAN can give a metal moments that are too large, or that the real one lacks, and can choose the wrong order.", "The moment on Ce is the spin alone, without the orbital moment, which opposes the spin and is usually larger."], "caution": "Some of these results are doubtful; see the notes after them.", "structure": {"cell": {"a": 17.774, "b": 4.098, "c": 8.146, "beta": 102.91}, "sites": [["Ce", "4i", 0.3328, 0, 0.6651], ["U", "2a", 0, 0, 0], ["Pu", "2c", 0, 0, 0.5], ["Pu", "4i", 0.3334, 0, 0.1652], ["P", "4i", 0.1652, 0, 0.0789], ["P", "4i", 0.1651, 0, 0.5882], ["P", "4i", 0.4988, 0, 0.2463]], "relaxed_in": "r²SCAN", "starting_structure": "a calculated one from the Alexandria database"}, "values": {"magnetic_order": "ferromagnetic", "kind_of_order_is_decided_in_this_method": false, "net_moment_μB_per_formula_unit": 19.38, "magnetisation_T": 0.78, "site_moments_μB": {"Ce": 0.79, "U": 2.2, "Pu1": 4.72, "Pu2": 4.7, "P1": -0.12, "P2": -0.11, "P3": -0.12}, "spin_polarisation_at_fermi_level_percent": 83, "with_spin_orbit": {"sizes_of_spin_moments_μB": {"Ce": 0.78, "U": 2.02, "Pu": 4.47}, "net_spin_moment_μB_per_formula_unit": 18.46}, "without_it_on_the_same_k_points": {"sizes_of_spin_moments_μB": {"Ce": 0.79, "U": 2.21, "Pu": 4.71}, "net_spin_moment_μB_per_formula_unit": 19.43}, "list_of_orders": [{"order": "Ce and Pu opposed to U (spins opposed in none of the Pu2–Pu2 pairs at 4.05 Å, none of the Pu1–Pu2 pairs at 4.08 Å, all of the Pu1–U pairs at 4.09 Å, none of the Ce–Ce pairs at 4.09 Å and all of the Ce–U pairs at 4.06 Å)", "energy_meV_per_magnetic_atom": 0}, {"order": "spins opposed in none of the Pu2–Pu2 pairs at 4.05 Å, none of the Pu1–Pu2 pairs at 4.08 Å, none of the Pu1–U pairs at 4.09 Å, all of the Ce–Ce pairs at 4.09 Å and half of the Ce–U pairs at 4.06 Å", "energy_meV_per_magnetic_atom": 1.5}, {"order": "parallel spins", "energy_meV_per_magnetic_atom": 4.8}, {"order": "Ce opposed to U and Pu (spins opposed in none of the Pu2–Pu2 pairs at 4.05 Å, none of the Pu1–Pu2 pairs at 4.08 Å, none of the Pu1–U pairs at 4.09 Å, none of the Ce–Ce pairs at 4.09 Å and all of the Ce–U pairs at 4.06 Å)", "energy_meV_per_magnetic_atom": 6.6}, {"order": "spins opposed in all of the Pu2–Pu2 pairs at 4.05 Å, none of the Pu1–Pu2 pairs at 4.08 Å, none of the Pu1–U pairs at 4.09 Å, all of the Ce–Ce pairs at 4.09 Å and none of the Ce–U pairs at 4.06 Å", "energy_meV_per_magnetic_atom": 10.2}]}, "ground_state": {"method": "r²SCAN", "program": "dft", "energy_above_hull_meV_per_atom": 0}, "notes_on_the_results": {"notes": ["By their coarse meshes of k-points, the list's energies can be several meV off.", "The magnetic order is undecided, since the lowest states are too close to rank with confidence. One of them has a net moment of 17.7 μB per formula unit, and the values are for another.", "This is the lowest state found from 35 collinear starts. The list's distances and energies, per Ce or U or Pu atom, are from rougher runs with fewer k-points, on the structure relaxed from parallel spins. The list leaves out further states, from +23 up.", "DFT can miss strong correlation in the 5f bands of uranium and plutonium, so the real states at the Fermi level may be quite different."]}}